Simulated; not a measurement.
{"formula": "ZnP2", "space_group": "P2_1/c", "property": "point defect", "of": {"defect": "Zn vacancy", "site": ["Zn", "4e", 0.082, 0.2471, 0.3945]}, "method": {"name": "r²SCAN supercell at one k-point, searched from several starting structures in PBEsol, corrected for its size, and set against HSE06's band edges, with the energies of the states that are stable or nearly so from a larger supercell of 96 atoms", "program": "VASP 6.6.1, with our DFT code for the band edges and the permittivity, and pydefect 0.10.1 for the correction", "known_error": "This sort of defect wasn't checked systematically, but donors' levels deeper than 0.1 eV were 0.4 eV from measured ones on average, and anion vacancies' 0.6 eV; formation energies were 0.5 eV off for Schottky and Frenkel pairs, nearly all in halides, and a like calculation of neutral oxygen vacancies was 0.8 eV off; those tests had no larger supercell."}, "notes": ["Two or more of the vacancy's holes can bond the anions around it in many ways, and the search began from few of those. In our tests on cations' vacancies a wider one lowered some states by over 1 eV, and changed the stable charges of 25 of 38, mostly by adding a positive one low in the gap. So at the charges that hold that many holes the energy may be too high, and a stable charge or a level may be missing or wrong."], "caution": "Some of these results are doubtful; see the notes after them.", "structure": {"cell": {"a": 8.811, "b": 7.264, "c": 7.533, "beta": 102.34}, "sites": [["Zn", "4e", 0.082, 0.2471, 0.3945], ["Zn", "4e", 0.3923, 0.5962, 0.2243], ["P", "4e", 0.0766, 0.744, 0.8948], ["P", "4e", 0.2351, 0.5191, 0.44], ["P", "4e", 0.242, 0.5157, 0.9282], ["P", "4e", 0.3756, 0.573, 0.7165]], "relaxed_in": "r²SCAN", "starting_structure": "a calculated one from the Materials Project"}, "values": {"host_band_gap_eV": 1.45, "stable_charges": [0, -1, -2], "further_charges_may_be_stable": true, "transition_levels": [{"charges": "0/-1", "above_valence_band_eV": 0.26, "below_conduction_band_eV": 1.19, "kind": "probably a shallow acceptor"}, {"charges": "-1/-2", "above_valence_band_eV": 0.8, "below_conduction_band_eV": 0.65}], "formation_energy_with_fermi_level_at_valence_band_top_eV": {"0": 1.95, "-1": 2.21, "-2": 3.01}, "formation_energy_with_fermi_level_in_mid_gap_eV": 1.49, "growth_for_these_energies": {"favours_the_defect": "most", "chemical_potentials_from_elements_at_0_K_eV": {"Zn": -0.99}, "in_equilibrium_with": ["elemental P"]}, "opposite_growth": {"chemical_potentials_from_elements_at_0_K_eV": {"Zn": -0.2}, "in_equilibrium_with": ["solid Zn₃P₂ from the Materials Project"], "adds_to_formation_energy_eV": 0.79}, "unpaired_electrons": {"0": 0, "-1": 1, "-2": 0}}, "ground_state": {"method": "r²SCAN", "program": "our DFT code", "energy_above_hull_meV_per_atom": 0, "magnetic_order": "none"}, "notes_on_the_results": {"notes": ["Charges from +2 to −2 were calculated, in a supercell of 48 atoms whose images lie 10.3 Å apart. There, at one mean-value k-point, away from Γ, VASP relaxed 24 defect structures with PBEsol, and then, with r²SCAN, the best at each charge that the defect held. A relaxation stops, often at its first step in the second functional, once it is predicted to gain under 4 meV more in the first or 8 meV in the second, and that gain is counted. One that runs out of steps may have up to 50 meV left. The size correction (after Kumagai and Oba) uses a static permittivity of 9.7 to 10.9 by axis. Each of two sites of Zn had its own search through the charges. The numbers here are for the site Zn1, on which the defect costs least in r²SCAN, to within 0.1 eV, in mid-gap.", "Aligned by the mean electrostatic potential, HSE06's valence-band top lies 0.29 eV below r²SCAN's, and its conduction-band bottom 0.17 eV above r²SCAN's, whose gap is 0.98 eV with the supercell's settings. Unless it is said below, a deep level stays put while those edges move, so its depth changes by that edge's shift.", "With r²SCAN, VASP also relaxed the states that are stable or nearly so in a larger supercell, of 96 atoms whose images lie 12.6 Å apart, and corrected them likewise. That changed their energies by −0.03 eV at 0, −0.01 eV at −1 and +0.04 eV at −2. The results include those changes, while the structures, the relaxation that follows a capture and any other state's energy are the first cell's. Counting from the valence-band top, the first cell alone gave (0/−1) at 0.23 eV; (−1/−2) at 0.75 eV.", "At a charge of 0 and −1 the hole has a wide orbital made of the band's own states, so that hole's energy is counted from the valence-band top, and moves with it from r²SCAN to HSE06.", "At a charge of 0, its 4 nearest P (at first 2.33 to 2.38 Å away) move about 0.15 Å inwards. At a charge of −1, with one unpaired electron and 51% of the atoms' spin on two P, its 4 nearest P (at first 2.33 to 2.38 Å away) move about 0.15 Å inwards. At a charge of −2, its 4 nearest P (at first 2.33 to 2.38 Å away) move about 0.15 Å inwards.", "The following capture's numbers are only for information, and aren't settled, since a carrier has a wide orbital, which so small a cell confines. At a charge of −2 the defect can capture a hole from the valence-band top, which frees 0.80 eV. The atoms then move, by 1.2 amu^½ Å in mass-weighted distance, and give 0.08 eV to phonons, so the emission peaks at 0.71 eV. Of that relaxation, 0.02 eV is the correction for the cell's size, mostly for the ions' polarisation beyond it. The motion and its forces are only those within the cell. They relax too little within the cell for the phonons' energy to be told from noise, but by a classical estimate the band is 0.15 eV wide at half its height at 300 K. As it came, that energy is 33 meV, for a Huang–Rhys factor of 2.5, which is only for information. The two states' parabolas cross 1.5 eV up, which is the classical barrier to capture without light. Any error in HSE06's gap passes into these energies.", "The levels on the other site are only for information, and are from r²SCAN's energies in the first supercell, counted from HSE06's valence-band top. On Zn2 it costs 0.03 eV more in mid-gap, and has (0/−1) shallow, about 0.057 eV from the valence-band top by a hydrogen-like model; (−1/−2) shallow, about 0.23 eV from the valence-band top by a hydrogen-like model. Another site is within 0.1 eV of the cheapest somewhere in the gap, and its deepest level may differ from the reported site's by over 0.25 eV, so the real crystal may have both sites' levels.", "The level (0/−1) is probably shallow, since nearly all of its depth is the correction for the cell's size. An element's sites are numbered in the order in which the structure lists them.", "Another form of this crystal is 1 meV per atom lower, so this one may be unstable to a distortion that this supercell can't hold.", "The remaining notes are on the crystal's structure and ground state.", "At its size, the gap in r²SCAN is typically 20 to 40% too narrow, by our tests, and can be under half the real one."]}, "run_times": {"this_property": ["Our DFT code, r²SCAN single point (24 atoms, 24 k-points): 12 s on 4 vCPUs (AMD EPYC).", "Our DFT code, HSE06 single point with band energies (24 atoms, 36 k-points, bands at 2 k-points): 2.0 min on 32 vCPUs (AMD EPYC).", "Our DFT code, r²SCAN single point with band energies (24 atoms, 40 k-points, bands at 4 k-points): 10 s on 16 vCPUs (AMD EPYC).", "Our DFT code, r²SCAN DFPT Γ-point phonons, permittivity and Born charges with their ground state (24 atoms, 54 k-points, 250-point k-mesh for the density and further k-points of its own for the field's response): 8.6 min on 16 vCPUs (AMD EPYC).", "pydefect, finite-size charge corrections, 25 runs: 2 to 4 s each on 4 vCPUs (AMD EPYC), summing to 67 s.", "Its runs, timed or not, include those on the perfect crystal, and any on an element, but not those behind its hull of competing phases."]}}